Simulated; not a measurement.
{"formula": "SrRhGeSi2", "space_group": "I4mm", "property": "orbital make-up of the electronic states", "method": {"name": "r²SCAN, with Löwdin's projections of the states", "program": "our DFT code", "known_error": "In our tests on 61 crystals, our DFT code and VASP agreed within 0.05 eV on a centre and 1 point on a share nine times in ten, but another choice of orbitals often changes a share by 10 to 60% of itself, and typically moves a centre by 0.1 eV, or by 0.3 for an early metal's d and 0.7 for a metal's p."}, "notes": ["Our DFT code projects the states on free atoms' orbitals, made orthogonal by Löwdin's method, and our own script averages over energy, so counts and shares are approximate.", "A shell's centre is the mean energy of the middle 80% of its filled states, over all its element's atoms, and its marks are the means around their 10% and 90% points. Its count includes its share of the bonds, so a formally empty shell has one too.", "Energies are from the Fermi level, and states are counted down to −12 eV, or −17 for Ge 4s, Ge 4p and Si 3p. A shell may have gaps between its marks, so its centre is a mean and needn't be a level. Weight in a distant band can pull a mark far out, and the centre too.", "Densities of states are of both spins, and are converged to about 5%, except beside narrow peaks and in dips. Those at the Fermi level are averaged over about 0.1 eV, so beside a steep edge they take in its tail.", "The rest of the states lies in shells that aren't named, such as most elements' outer s, or in no orbital, as between the atoms. Most metals' empty p shells aren't projected on, so their neighbours' counts and shares take in part of that weight.", "The empty d shell of Sr is projected on for the shares, and not for the counts.", "The d shell of Sr is wide enough to take in part of the neighbours' states, so its weight at the Fermi level can be too high."], "structure": {"cell": {"a": 4.288, "c": 10.198}, "sites": [["Sr", "2a", 0, 0, 0], ["Rh", "2a", 0, 0, 0.3458], ["Ge", "2a", 0, 0, 0.5924], ["Si", "4b", 0, 0.5, 0.2454]], "relaxed_in": "r²SCAN", "starting_structure": "a calculated one from the Open Quantum Materials Database"}, "values": {"filled_shells": {"Rh 4d": {"electrons_per_atom": 8.5, "centre_eV": -3.12, "lower_mark_eV": -5.1, "upper_mark_eV": -1.3}, "Ge 4s": {"electrons_per_atom": 1.5, "centre_eV": -8.48, "lower_mark_eV": -11.2, "upper_mark_eV": -3.8}, "Ge 4p": {"electrons_per_atom": 3.0, "centre_eV": -3.18, "lower_mark_eV": -7.8, "upper_mark_eV": -0.8}, "Si 3p": {"electrons_per_atom": 2.7, "centre_eV": -3.46, "lower_mark_eV": -8.0, "upper_mark_eV": -0.7}}, "states_at_the_fermi_level_per_eV_per_atom": 0.35, "mean_states_per_eV_per_atom_in_ranges_from_the_fermi_level": {"−1.5 to 0 eV": 0.48, "−0.3 to 0 eV": 0.44, "0 to 0.3 eV": 0.28, "0 to 1.5 eV": 0.27}, "shares_at_the_fermi_level_percent": {"Si 3p": 29, "Rh 4d": 21, "Ge 4p": 18, "Sr 4d": 14, "Ge 4s": 2, "the rest": 16}, "states_at_the_fermi_level_per_eV_per_atom_of_its_element": {"Sr 4d": 0.24, "Rh 4d": 0.37, "Ge 4s": 0.033, "Ge 4p": 0.31, "Si 3p": 0.26}}, "ground_state": {"method": "r²SCAN", "program": "our DFT code", "energy_above_hull_meV_per_atom": 43, "magnetic_order": "none"}, "notes_on_the_results": {"notes": ["Within 1.5 eV of the Fermi level the density of states, per eV and atom and averaged over about 0.1 eV, is highest (0.54) at −1.15 eV. Within 1.5 eV of the Fermi level it is lowest (0.19) at the upper end of that range."]}, "run_times": {"this_property": ["Our DFT code, r²SCAN single point with density of states, 2 runs (5 atoms, 9×9×9 k-mesh, 17×17×17 k-mesh for the density of states): 49 s each on 4 vCPUs (AMD EPYC).", "Of these, the runs added for the analysis of the shells (methods run: r²SCAN) used 3.3 vCPU-minutes.", "Of these, the runs added for the analysis of the Fermi level (methods run: r²SCAN) used 3.3 vCPU-minutes.", "A calculation may also rest on runs that weren't added for it."]}}